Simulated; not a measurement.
{"formula": "Rb6Si2O7", "space_group": "P2_1/c", "property": "Seebeck coefficient against doping and temperature", "of": {"carriers": "holes"}, "method": {"name": "Boltzmann equation at a constant relaxation time, on HSE06's bands with spin–orbit coupling, as our own script fitted them to its levels and r²SCAN's", "program": "The DFT code and BoltzTraP2 26.3.1", "known_error": "In our only tests with gaps over 1 eV in r²SCAN, on three oxides and TiCoSb, whose gaps reach 2.2 eV, it fell short of all 14 measured coefficients, typically by a third. Our checks add no k-points between the lines that a note describes, so a value can occasionally be off by several times what they show, above all where many bands cross near an edge, as in a supercell."}, "notes": ["Each mass is that of one parabolic band with as many holes and the same conductivity or Seebeck coefficient.", "The values without an axis are for grains of all orientations side by side. In so low a symmetry the axes are the conductivity's principal ones, which are found anew at each doping and temperature.", "While one sign of carrier conducts, the coefficient depends on how the relaxation time changes with energy, and not on its length. The second set of values has scattering in proportion to the density of states, which in doped crystals missed measurements by more, nearly always falling short, and sometimes had the wrong sign.", "The highest power factor is sought among the dopings of 10¹⁷ to 10²¹ per cm³ that give the coefficient the carriers' own sign, and leave the Fermi level within 0.5 eV of the gap.", "Doping only moves the Fermi level in the static crystal's bands, which is crude at 10²¹ per cm³. Phonon drag and polarons are left out, and whether the crystal can be so doped or so heated isn't calculated.", "The remaining notes are on the crystal's structure and ground state.", "The gap in r²SCAN is typically 20 to 30% too narrow, by our tests."], "values": {"net_doping_per_cm3": [1e+18, 1e+19, 1e+20, 1e+21], "seebeck_coefficient_microvolt_per_K": {"300 K": [674, 476, 281, 101], "600 K": [746, 547, 349, 153], "900 K": [780, 582, 383, 184]}, "seebeck_coefficient_with_scattering_by_density_of_states_microvolt_per_K": {"300 K": [615, 417, 222, 45], "600 K": [698, 500, 302, 106], "900 K": [743, 545, 346, 147]}, "seebeck_coefficient_by_axis_microvolt_per_K": {"best conducting": {"300 K": [678, 480, 284, 102], "600 K": [746, 547, 349, 151], "900 K": [778, 580, 381, 181]}, "second": {"300 K": [675, 477, 282, 106], "600 K": [749, 551, 353, 157], "900 K": [783, 585, 386, 187]}, "third": {"300 K": [656, 458, 262, 79], "600 K": [734, 535, 337, 144], "900 K": [779, 580, 382, 186]}}, "conductivity_over_relaxation_time_1e18_per_ohm_m_s": {"300 K": [0.0058, 0.058, 0.56, 4.3], "600 K": [0.0031, 0.031, 0.3, 2.5], "900 K": [0.0018, 0.018, 0.18, 1.6]}, "conductivity_over_relaxation_time_by_axis_1e18_per_ohm_m_s": {"best conducting": {"300 K": [0.0085, 0.085, 0.83, 6.6], "600 K": [0.0047, 0.047, 0.46, 3.8], "900 K": [0.0027, 0.027, 0.27, 2.3]}, "second": {"300 K": [0.0067, 0.067, 0.65, 5.0], "600 K": [0.0037, 0.037, 0.36, 3.0], "900 K": [0.0022, 0.022, 0.22, 1.9]}, "third": {"300 K": [0.0021, 0.021, 0.2, 1.3], "600 K": [0.00098, 0.0098, 0.096, 0.74], "900 K": [0.00056, 0.0056, 0.055, 0.47]}}, "fermi_level_below_the_valence_band_top_eV": {"300 K": [-0.14, -0.08, -0.02, 0.06], "600 K": [-0.36, -0.24, -0.12, 0.01], "900 K": [-0.59, -0.41, -0.23, -0.05]}, "conductivity_mass_in_electron_masses": {"300 K": [4.9, 4.9, 5.0, 6.5], "600 K": [9.1, 9.1, 9.3, 11], "900 K": [15, 15, 16, 18]}, "seebeck_mass_in_electron_masses": {"300 K": [4.1, 4.1, 4.0, 3.6], "600 K": [3.5, 3.5, 3.5, 3.1], "900 K": [3.1, 3.1, 3.0, 2.8]}, "highest_power_factor_over_relaxation_time_1e10_W_per_m_K2_s": {"300 K": 5.9, "600 K": 6.3, "900 K": 5.4}, "doping_at_that_power_factor_per_cm3": {"300 K": 4e+20, "600 K": 6e+20, "900 K": 8e+20}, "seebeck_coefficient_at_that_power_factor_microvolt_per_K": {"300 K": 175, "600 K": 195, "900 K": 200}, "gap_of_these_bands_eV": 4.84}, "structure": {"cell": {"a": 6.755, "b": 9.21, "c": 11.32, "beta": 125.57}, "sites": [["Rb", "4e", 0.1089, 0.2226, 0.2239], ["Rb", "4e", 0.293, 0.5257, 0.0458], ["Rb", "4e", 0.4801, 0.1477, 0.0915], ["Si", "4e", 0.1666, 0.6316, 0.6234], ["O", "2a", 0, 0, 0], ["O", "4e", 0.0039, 0.2234, 0.4346], ["O", "4e", 0.2296, 0.5779, 0.7789], ["O", "4e", 0.4116, 0.6555, 0.6288]], "relaxed_in": "r²SCAN", "starting_structure": "a measured one from the Crystallography Open Database"}, "ground_state": {"method": "r²SCAN", "program": "dft", "energy_above_hull_meV_per_atom": 0, "magnetic_order": "none"}, "notes_on_the_results": {"notes": ["The bands are r²SCAN's, corrected by a fit to HSE06's own levels at 35 k-points. Near the edges the fit misses a point that is left out of it by about 2 meV, on average.", "The bands have a gap of 4.84 eV, against a gap of 3.89 eV in r²SCAN with spin–orbit coupling.", "Within 0.3 eV of their top, the valence bands have maxima at Γ (one valley), at the zone-boundary point k = (0.5, 0.5, 0) (one valley, 0.11 eV lower), at the zone-boundary point k = (0.5, 0, 0) (one valley, 0.18 eV lower), at the zone-boundary point k = (0.5, 0.5, −0.5) (one valley, 0.19 eV lower) and further off at other points. Here k is in the reciprocal axes of the conventional cell. Valleys with a barrier of under 15 meV between them count as one. Where two bands cross, the interpolation can make the crossing look like a valley.", "The sums count the calculated bands' states within 1.2 eV of the band edges, with BoltzTraP2's limit on the Fermi function's argument (fd._FD_XMAX) set to 60. For the second set, our script finds the mean squared velocity at each energy in bins of 0.005 meV, on up to eight randomly shifted k-meshes.", "BoltzTraP2 interpolated the bands from 359 k-points that symmetry leaves distinct, and misses further points near the edges by about 1 meV. The crystal's lattice planes lie up to 9.2 Å apart, so each k-point near a band edge was put on a line of 12 across the zone, at right angles to those planes. As a check, the sums were repeated with lines of half as many, and with a Fourier series that is smoother from one line to the next, each time with other random shifts. That changes the given tables of Seebeck coefficients and conductivities by 5% or less, with a coefficient's size taken as at least 86 μV/K and at most 500."]}, "run_times": {"this_property": ["r²SCAN+SOC single point with band energies, 4 runs (30 atoms, 16 k-points): from 30 s (bands at 5 k-points) to 3.2 min (bands at 74 k-points) on 16 vCPUs (Intel Xeon), summing to 6.0 min.", "Gaussian-process model of a hybrid's correction to the bands, 3 runs: 2 s each on 4 vCPUs (AMD EPYC), summing to 6 s.", "HSE06+SOC single point with band energies, 4 runs (30 atoms, 8 k-points, light settings): from 52 s (bands at 6 k-points) to 3.7 min (bands at 9 k-points) on 32 vCPUs, summing to 9.2 min.", "r²SCAN+SOC single point with band energies, 4 runs (30 atoms, 16 k-points): from 2.0 min to 3.9 min (both of those: bands at 62 k-points) on 16 vCPUs (Intel Xeon), summing to 12 min.", "BoltzTraP2, band interpolation and Boltzmann transport, 3 runs (30 atoms, 16 bands): from 12 s (359 irreducible k-points) to 13 s (259 irreducible k-points) on 4 vCPUs (AMD EPYC), summing to 38 s.", "BoltzTraP2, band interpolation and search for valleys (30 atoms, 16 bands, 118 irreducible k-points): 3 s on 4 vCPUs (AMD EPYC).", "Together these used 9.7 vCPU-hours."]}}